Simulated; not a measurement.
{"formula": "KTlPbS2", "space_group": "C2/m", "property": "effective masses", "method": {"name": "r²SCAN+rVV10 without spin–orbit coupling or phonons, as the bare bands' conductivity masses, averaged over each edge's carriers at 300 K", "program": "The DFT code and BoltzTraP2 26.3.1", "known_error": "In our tests against HSE06 with spin–orbit coupling, r²SCAN's mean masses were 8% off for the electrons of 12 semiconductors and 13% off for the holes of nine, which were mostly too light."}, "notes": ["A carrier's mass is the harmonic mean over directions.", "The distance to the next band is the least at one k-point, among the states within 0.1 eV of the edge.", "Spin–orbit coupling on its heavy atoms can change the masses markedly.", "Coordinates of k are in the reciprocal axes of the conventional cell."], "caution": "The crystal's structure or ground state is in some doubt; see the notes after the results.", "structure": {"cell": {"a": 12.714, "b": 6.084, "c": 8.172, "beta": 102.58}, "sites": [["K", "4i", 0.1668, 0, 0.0928], ["Tl", "4i", 0.1689, 0, 0.5338], ["Pb", "4i", 0.5261, 0, 0.7776], ["S", "4i", -0.0271, 0, 0.264], ["S", "4i", 0.353, 0, 0.9044]], "relaxed_in": "r²SCAN+rVV10", "starting_structure": "a calculated one from the Alexandria database"}, "values": {"electron_mass_mₑ": 2.2, "electron_masses_by_direction_mₑ": {"at 21° from c": 1.4, "at 2° from [101]": 2.9, "along b": 3.3}, "electron_density_of_states_mass_mₑ": 3.8, "effective_density_of_conduction_states_at_300_K_per_cm3": 1.9e+20, "conduction_bottom_at": "near k = (0, 0.34, 0)", "distance_to_the_next_conduction_band_eV": 0.34, "hole_mass_mₑ": 0.41, "hole_masses_by_direction_mₑ": {"along b": 0.15, "at 3° from c": 1.5, "at 3° from the normal to the bc plane": 8.3}, "hole_density_of_states_mass_mₑ": 1.6, "effective_density_of_valence_states_at_300_K_per_cm3": 5.1e+19, "valence_top_at": "near k = (0, 0.5, 0)", "distance_to_the_next_valence_band_eV": 0.33}, "ground_state": {"method": "r²SCAN+rVV10", "program": "dft", "energy_above_hull_meV_per_atom": 94, "magnetic_order": "none"}, "notes_on_the_results": {"notes": ["The remaining notes are on the crystal's structure and ground state.", "The crystal's relaxation moved far from the starting structure.", "Spin–orbit coupling narrows the gap in r²SCAN+rVV10 little, if at all. In our tests on such compounds of Pb, Bi or Po, that gap was typically 20 to 30% narrower than HSE06's, which may itself be too wide."]}, "run_times": {"this_property": ["r²SCAN+rVV10 single point with band energies, 6 runs (10 atoms, 30 k-points): from 8 s (bands at 93 k-points) to 21 s (bands at 320 k-points) on 16 vCPUs (Intel Xeon), summing to 90 s.", "r²SCAN+rVV10 single point with band energies (10 atoms, 30 k-points, bands at 1 k-point): 9 s on 4 vCPUs (Intel Xeon).", "BoltzTraP2, band interpolation and Boltzmann transport (10 atoms, 4 bands, 666 irreducible k-points): 22 s on 4 vCPUs (AMD EPYC).", "Together these used 26 vCPU-minutes."]}}